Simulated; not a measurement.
{"reaction": "[WO(OH)₃(H₂O)₂] + H₃PO₄ ⇌ [WO(H₂PO₄)(OH)₂(H₂O)₂] + H₂O", "what": "Exchange of hydroxide, oxide or water for H₃PO₄, to give W(V) with 1 × phosphate, at a net charge of 0", "ligand": {"name": "phosphate", "as_a_neutral_molecule": "H₃PO₄", "SMILES_without_its_movable_protons,_and_with_its_donors_numbered": "[O-:1]P([O-:2])([O-:3])=[O:4]"}, "about": "An equilibrium in water at 25 °C and infinite dilution, of the sort that decides what wet etches, cleans and polishes dissolve and keep in solution. A complex here has one central atom, and is given in its lowest form found, with whatever number of bound waters that has. Ions and ligands are crossed to fill series, so many of these species would really precipitate, polymerise or react further, or form too slowly to be seen, and none of that is considered.", "series": ["Exchange of hydroxide, oxide or water for H₃PO₄, to give M(V) with 1 × phosphate, at a net charge of 0", "Exchange of hydroxide, oxide or water for L, with a charge of 0, to give W(V) with 1 × L, at a net charge of 0", "Exchange of hydroxide, oxide or water for H₃PO₄, to give W(V) with n × phosphate, at a net charge of 0", "Exchange of hydroxide, oxide or water for H₃PO₄, to give W(V) with 1 × phosphate, at a net charge of q"], "method": {"solvent": "There are two models of the water, both inside a continuum. The fuller one gives each solute 12 explicit outer waters, beyond any that are bound to its centre. The other has no outer waters. The continuum has no hydrogen bonds, and hydrates small or highly charged ions too weakly, so without outer waters a reaction that neutralises charge is often too favourable by many powers of ten.", "structures": "The learned potential OrbMol-v2, with a cheap continuum and corrections from DFT, searched the number of bound waters, the donors, the protons' places, the shape and the conformation. The lowest forms were then relaxed in B3LYP-D4 by PySCF, in C-PCM water with SMD's radii, with def2-SVP on H to F, def2-TZVP on heavier atoms (less the main groups' f functions), and diffuse functions on N, chalcogens and halogens. They were ranked by their free energy in ωB97M-V, the main method, less 8 kJ/mol for each bound water, which is our estimate of its gain from outer waters. The lowest was given outer waters, as were any close second and any likely form with one or two more bound waters, which may last only among outer ones. The lowest of those was then taken, by that method and the potential's vibrations, or by DFT's own where those were in doubt. It's used in every method. The model with no outer waters uses the form from which that cluster was begun, which needn't be its own lowest. Except under its clusters, a species is described below as it is with no outer waters.", "outer_waters": "The learned potential searched about 250 arrangements of the outer waters on that form, and B3LYP-D4 relaxed the whole of the likeliest cluster in which the solute keeps its protons and ligands. Its vibrations are from one-sided differences of DFT's forces, less the potential's estimate of their anharmonic error. A solute X has the chemical potential of X(H₂O)₁₂, less that of (H₂O)₁₂ at a twelfth of the liquid's concentration. One minimum so stands for the liquid's many arrangements. Bound waters may come off as it relaxes, which leaves more than 12 outer ones, and those further ones are subtracted at water's own chemical potential. The solute's conformation isn't searched again among the waters, so it may keep an inner hydrogen bond that they would really open. A free ligand, or an ion with only water's ligands, usually has the mean of two or three independent searches. Any CCSD(T) value with outer waters is ωB97M-V's, plus what CCSD(T) changes in the reaction without them, in which each proton is for this counted as H₃O⁺ less H₂O. There is none if a species has another form among the waters.", "free_energies": "All methods share the terms for nuclear motion: a rigid rotor with B3LYP-D4's unscaled harmonic vibrations, from differences of its forces, with Grimme's free-rotor entropy for modes under about 100 cm⁻¹. Small imaginary wavenumbers, which waters' nearly free turns often give, count as real. The terms include the spin's multiplicity and the symmetry number, which for a complex and its clusters is that of its donors on the nearest ideal polyhedron, halved if it's chiral and its ligand isn't. A linear complex has the whole molecule's, if that is larger. Other forms, conformers and orbital degeneracy aren't counted. Solutes are at 1 mol/L, and water is the pure liquid.", "stand_ins": "So it searched again, with a closed-shell element standing in for the centre, for the outer waters of [WO(OH)₃(H₂O)₂], and for the outer waters of [WO(H₂PO₄)(OH)₂(H₂O)₂]. DFT relaxed both results with the real element, and the second was taken if it was clearly lower or a new form.", "energies": "Final energies are single points by PySCF, in the def2-TZVPD basis with density fitting, in SMD's continuum of water at 25 °C, with SMD18's radii for Br and I and at least 2 Å for each metal. Elements past Kr have def2's scalar-relativistic core potentials, and there is no other relativity, no spin–orbit coupling and no counterpoise correction. The second continuum is C-PCM, with 1.2 times the van der Waals radii (1.32 Å for H, and at least 2.4 Å for metals) and no surface tensions. The values in a vacuum are on the same structures. There most ions with two or more negative charges don't bind their last electrons, which only the basis holds in. Open shells are unrestricted. Several fillings of the centre's open shell were tried where its levels lie close.", "water": "With outer waters, a water molecule's chemical potential is the step from (H₂O)₁₂ to (H₂O)₁₃, by the means of about 16 searches of each. Without them, it's that of one molecule in the continuum, at 55.34 mol/L.", "properties": "Charges, spins and Wiberg's bond orders are of ωB97M-V's orbitals in SMD, in intrinsic atomic orbitals that are built on the free atoms' Hartree–Fock orbitals. The frontier levels are that calculation's too, where the lowest empty one is often a diffuse state, and the dipole is about the centre of mass.", "tests": "Of 464 species that were searched again with twice the starts, 13 came out over 14 kJ/mol lower with outer waters, which is 2.5 powers of ten in a constant, and 13 as much higher. The largest fall was 25 kJ/mol. Of 925 searches of outer waters on ions that had several, 1 ended over 25 kJ/mol above their middle one, or the lower of two. Such a stray is left out, but wouldn't be noticed in a complex with a ligand, which nearly always has only one. In 189 reactions with no outer waters, ωB97M-V/def2-QZVPPD was 2.9 kJ/mol from the main method on average (4.2% of their free energies' mean size). In 189 reactions with no outer waters, ωB97M-V by Psi4 was 0.9 kJ/mol from the main method on average (1.3% of their free energies' mean size).", "runs": "The runs below include those on rival forms, whose warnings needn't apply to the forms that are used."}, "doubts": ["Some of these results are doubtful; see the notes after them."], "results": [{"model": "with 12 outer waters", "equation": "[WO(OH)₃(H₂O)₂] + H₃PO₄ ⇌ [WO(H₂PO₄)(OH)₂(H₂O)₂] + H₂O", "known_error": "We found too few measured constants of this sort to check it. As a rough guide, this is the check of our binding constants. Against 553 binding constants that were measured, or follow from measured constants, ωB97M-V's values with 12 outer waters were 2.5 powers of ten off on average (50% of their mean size), with a mean error of +1.8.", "scatter": "Independent searches of one solute's outer waters scatter by about 6 kJ/mol, which here is a standard deviation of about 1.4 in the value.", "log₁₀ K of exchange": {"ωB97M-V": 3.4, "PBE0-D3(BJ)": 2.5, "r²SCAN-D4": 1.1}, "agreement": "The 3 methods agree in sign, and span 2.3, or 68% of ωB97M-V's value. They share the structures and the model of the water, whose errors aren't in that spread."}, {"model": "with no outer waters", "equation": "[WO(OH)₃(H₂O)₂] + H₃PO₄ ⇌ [WO(H₂PO₄)(OH)₂(H₂O)₂] + H₂O", "known_error": "We found too few measured constants of this sort to check it. As a rough guide, this is the check of our binding constants. Against 553 binding constants that were measured, or follow from measured constants, ωB97M-V's values with no outer waters were 9.3 powers of ten off on average (185% of their mean size), with a mean error of +9.3.", "log₁₀ K of exchange": {"ωB97M-V": 6.9, "PBE0-D3(BJ)": 7.4, "r²SCAN-D4": 6.9, "LC-ωPBE-D3(BJ)": 7.6}, "agreement": "The 4 methods agree in sign, and span 0.7, or 10% of ωB97M-V's value. They share the structures and the model of the water, whose errors aren't in that spread.", "in_another_continuum": {"ωB97M-V in C-PCM": 7.2}}], "free_energy's_parts_kJ_per_mol": {"ωB97M-V energy in a vacuum": -94.2, "ωB97M-V SMD solvation": 26.1, "B3LYP-D4 nuclear motion, with spin and symmetry": 28.8, "total with no outer waters": -39.3, "ωB97M-V change to the model with outer waters": 20.1, "total with 12 outer waters": -19.2}, "species": [{"species": "[WO(OH)₃(H₂O)₂]", "spin": "doublet", "spins_tried": ["doublet"], "ωB97M-V_⟨S²⟩": 0.754, "coordination_number": 6, "shape": "distorted octahedral", "opposite_each_other": ["H₂O and O", "H₂O and OH", "OH and OH"], "bonds_to_the_centre": [{"donor": "O", "B3LYP-D4_lengths_Å": [1.729], "ωB97M-V_bond_orders": [1.73]}, {"donor": "OH", "B3LYP-D4_lengths_Å": [1.953, 1.985, 1.991], "ωB97M-V_bond_orders": [0.77, 0.68, 0.67]}, {"donor": "H₂O", "B3LYP-D4_lengths_Å": [2.185, 2.422], "ωB97M-V_bond_orders": [0.32, 0.18]}], "ωB97M-V_charges_e": {"W": 1.91, "O": -0.72, "OH, on average": -0.5, "H₂O, on average": 0.16}, "ωB97M-V_spin_on_the_centre": 0.96, "most_positive_proton": {"on": "O", "ωB97M-V_charge_e": 0.447, "B3LYP-D4_bond_length_Å": 0.973}, "ωB97M-V_levels_eV": {"highest filled": -7.814, "lowest empty": 0.632}, "ωB97M-V_dipole_D": 13.62, "ωB97M-V_SMD_solvation_energy_kJ_per_mol": -193.9, "B3LYP-D4_zero_point_energy_kJ_per_mol": 240.3, "symmetry_number": 1, "searched": {"relaxations by the learned potential": 264, "constitutions ranked by DFT": 16, "forms that DFT began to relax": 6}, "other_forms": [{"form": "[WO(OH)₃(H₂O)]", "spin": "doublet", "shape": "trigonal bipyramidal", "donors": {"OH": 3, "O": 1, "H₂O": 1}, "free_energy_above_it_with_no_outer_waters_kJ_per_mol": {"ωB97M-V": -7.4, "PBE0-D3(BJ)": -13.0, "r²SCAN-D4": -7.8, "LC-ωPBE-D3(BJ)": -9.9}}], "forms_compared_with_outer_waters": {"about": "Each is from its own search, and as DFT left it. Their free energies are by ωB97M-V and the learned potential's vibrations, and are unsure by about 10 kJ/mol. ", "forms": [{"form": "[WO(OH)₃(H₂O)₂]", "spin": "doublet", "shape": "octahedral", "donors": {"O": 1, "OH": 3, "H₂O": 2}, "free_energy_kJ_per_mol": 0}, {"form": "[WO(OH)₃(H₂O)]", "spin": "doublet", "shape": "trigonal bipyramidal", "donors": {"OH": 3, "O": 1, "H₂O": 1}, "free_energy_kJ_per_mol": 18}]}, "its_clusters_with_outer_waters": [{"hydrogen_bonds_given_to_the_outer_waters": 7, "hydrogen_bonds_taken_from_them": 5, "ωB97M-V_charge_on_them_e": 0.14, "B3LYP-D4_bonds_to_the_centre_Å": {"O": [1.739], "OH": [1.958, 1.996, 2.005], "H₂O": [2.163, 2.355]}, "ωB97M-V_chemical_potential_less_that_with_no_outer_waters_kJ_per_mol": -19.6}, {"hydrogen_bonds_given_to_the_outer_waters": 7, "hydrogen_bonds_taken_from_them": 6, "ωB97M-V_charge_on_them_e": 0.01, "B3LYP-D4_bonds_to_the_centre_Å": {"O": [1.724], "OH": [1.959, 2.006, 2.019], "H₂O": [2.142, 2.411]}, "ωB97M-V_chemical_potential_less_that_with_no_outer_waters_kJ_per_mol": -17.7}]}, {"species": "H₃PO₄", "spin": "singlet", "the_ligands'_movable_protons_are_on": {"phosphoryl O": 3}, "most_positive_proton": {"on": "O", "ωB97M-V_charge_e": 0.447, "B3LYP-D4_bond_length_Å": 0.974}, "ωB97M-V_most_negative_donor's_charge_e": -1.07, "ωB97M-V_levels_eV": {"highest filled": -11.411, "lowest empty": 0.732}, "ωB97M-V_dipole_D": 5.22, "ωB97M-V_SMD_solvation_energy_kJ_per_mol": -77.8, "B3LYP-D4_zero_point_energy_kJ_per_mol": 125.3, "symmetry_number": 1, "searched": {"relaxations by the learned potential": 176, "constitutions ranked by DFT": 1, "forms that DFT began to relax": 5}, "its_clusters_with_outer_waters": [{"hydrogen_bonds_given_to_the_outer_waters": 3, "hydrogen_bonds_taken_from_them": 3, "ωB97M-V_charge_on_them_e": 0.23, "ωB97M-V_chemical_potential_less_that_with_no_outer_waters_kJ_per_mol": -22.8}, {"hydrogen_bonds_given_to_the_outer_waters": 3, "hydrogen_bonds_taken_from_them": 5, "ωB97M-V_charge_on_them_e": 0.2, "ωB97M-V_chemical_potential_less_that_with_no_outer_waters_kJ_per_mol": -31.6}, {"hydrogen_bonds_given_to_the_outer_waters": 3, "hydrogen_bonds_taken_from_them": 4, "ωB97M-V_charge_on_them_e": 0.23, "ωB97M-V_chemical_potential_less_that_with_no_outer_waters_kJ_per_mol": -32.0}]}, {"species": "[WO(H₂PO₄)(OH)₂(H₂O)₂]", "spin": "doublet", "spins_tried": ["doublet"], "ωB97M-V_⟨S²⟩": 0.754, "coordination_number": 6, "shape": "distorted octahedral", "opposite_each_other": ["H₂O and O", "H₂O and OH", "OH and phosphoryl O of H₂PO₄"], "bonds_to_the_centre": [{"donor": "phosphoryl O of H₂PO₄", "B3LYP-D4_lengths_Å": [2.066], "ωB97M-V_bond_orders": [0.49]}, {"donor": "O", "B3LYP-D4_lengths_Å": [1.719], "ωB97M-V_bond_orders": [1.81]}, {"donor": "OH", "B3LYP-D4_lengths_Å": [1.952, 1.964], "ωB97M-V_bond_orders": [0.76, 0.72]}, {"donor": "H₂O", "B3LYP-D4_lengths_Å": [2.194, 2.334], "ωB97M-V_bond_orders": [0.33, 0.22]}], "ωB97M-V_charges_e": {"W": 1.92, "H₂PO₄": -0.72, "H₂O, on average": 0.16, "OH, on average": -0.43, "O": -0.66}, "ωB97M-V_spin_on_the_centre": 0.96, "the_ligands'_movable_protons_are_on": {"phosphoryl O": 2}, "most_positive_proton": {"on": "O", "ωB97M-V_charge_e": 0.45, "B3LYP-D4_bond_length_Å": 0.974}, "ωB97M-V_levels_eV": {"highest filled": -8.15, "lowest empty": 0.503}, "ωB97M-V_dipole_D": 18.17, "ωB97M-V_SMD_solvation_energy_kJ_per_mol": -214.7, "B3LYP-D4_zero_point_energy_kJ_per_mol": 312.0, "symmetry_number": 0.5, "searched": {"relaxations by the learned potential": 220, "constitutions ranked by DFT": 32, "forms that DFT began to relax": 9}, "B3LYP-D4_harmonic_wavenumbers_cm⁻¹": "58 90 95 135 138 154 172 186 199 211 237 251 254 273 285 296 309 336 342 359 380 396 477 485 495 524 545 569 605 689 746 766 812 820 852 903 951 1003 1030 1215 1302 1580 1587 2938 3571 3710 3747 3752 3762 3779 3797", "B3LYP-D4_atoms_Å": "W 0.000 0.000 0.000; O -0.486 -0.494 1.946; P -1.670 -1.163 2.674; O -1.382 -1.683 4.027; O -2.268 -2.250 1.702; O -2.844 -0.052 2.694; O 0.890 1.860 0.750; O -1.258 -1.416 -0.521; O -0.254 0.816 -1.755; O 1.550 -0.738 -0.087; O -1.792 1.408 0.503; H -2.839 0.516 3.484; H 0.234 2.521 1.037; H 1.494 2.320 0.141; H -1.556 -1.456 -1.444; H -2.012 -2.067 0.740; H 0.047 1.735 -1.850; H -2.356 1.656 -0.248; H -2.385 1.095 1.218", "its_clusters_with_outer_waters": [{"hydrogen_bonds_given_to_the_outer_waters": 6, "hydrogen_bonds_taken_from_them": 5, "ωB97M-V_charge_on_them_e": 0.27, "B3LYP-D4_bonds_to_the_centre_Å": {"phosphoryl O of H₂PO₄": [2.078], "O": [1.729], "OH": [1.96, 1.972], "H₂O": [2.115, 2.307]}, "ωB97M-V_chemical_potential_less_that_with_no_outer_waters_kJ_per_mol": -36.4}], "the_first_cluster's_B3LYP-D4_atoms_Å": "W 0.000 0.000 0.000; O -0.582 -0.473 1.938; P -1.841 -1.107 2.578; O -1.600 -1.681 3.932; O -2.406 -2.166 1.564; O -2.953 0.031 2.596; O 0.849 1.778 0.770; O -1.228 -1.431 -0.577; O -0.079 0.808 -1.783; O 1.523 -0.818 0.027; O -1.927 1.251 0.209; H -2.721 0.818 3.192; H 0.371 2.403 1.405; H 1.539 2.260 0.226; H -1.160 -1.763 -1.508; H -2.041 -2.009 0.619; H 0.078 1.776 -1.865; H -1.878 2.236 0.073; H -2.467 1.088 1.005; O -2.131 2.048 4.038; H -1.562 1.554 4.695; H -2.774 2.554 4.559; O 3.362 0.320 -1.843; H 2.815 0.093 -2.624; H 2.898 -0.147 -1.119; O -0.746 -2.402 -3.100; H -1.456 -2.292 -3.751; H -0.022 -1.809 -3.410; O 4.850 4.120 0.178; H 4.993 4.993 -0.223; H 4.763 4.301 1.127; O -1.626 3.892 -0.172; H -0.921 3.902 -0.867; H -2.360 4.421 -0.517; O 0.369 3.570 -1.993; H 0.433 3.992 -2.862; H 1.295 3.471 -1.656; O -0.591 0.450 5.538; H 0.253 0.515 5.038; H -0.995 -0.362 5.162; O 1.272 -0.517 -3.646; H 0.744 0.044 -3.012; H 1.177 -0.092 -4.512; O 1.491 0.253 3.694; H 2.071 0.938 3.331; H 0.819 0.085 2.999; O -0.435 3.442 2.305; H -1.056 2.979 2.914; H -0.987 3.782 1.569; O 2.670 2.798 -0.842; H 3.454 3.278 -0.482; H 3.001 1.964 -1.262; O 1.052 -2.529 4.420; H 0.106 -2.321 4.261; H 1.492 -1.680 4.234"}], "notes_on_the_results": {"doubts": ["[WO(H₂PO₄)(OH)₂(H₂O)₂]: In a cluster with outer waters: It has an imaginary wavenumber of 115i cm⁻¹, which was counted as real, so it may not be a minimum."]}, "run_times": ["a search by a learned potential (OrbMol-v2, with a cheap continuum), with single points by B3LYP-D4 in C-PCM water in PySCF, 3 runs (3 to 14 atoms): 18 to 159 s each on 8 vCPUs (AMD EPYC, Intel Xeon).", "relaxation of the likeliest forms by B3LYP-D4 in C-PCM water, in PySCF (14 atoms): 306 s on 8 vCPUs (AMD EPYC).", "a search by a learned potential (OrbMol-v2, with a cheap continuum), with single points and forces by B3LYP-D4 in C-PCM water in PySCF (17 atoms): 169 s on 8 vCPUs (Intel Xeon).", "relaxation of the likeliest forms by B3LYP-D4 in C-PCM water, in PySCF, 2 runs (3 to 8 atoms): 17 to 136 s each on 4 vCPUs (AMD EPYC).", "vibrations by B3LYP-D4 in C-PCM water, in PySCF, 3 runs (3 to 11 atoms): 5 to 345 s each on 4 vCPUs (AMD EPYC).", "def2-TZVPD single points in PySCF, in four functionals in SMD water, and in ωB97M-V also in C-PCM and a vacuum, 13 runs (3 to 19 atoms): 11 to 1,576 s each on 4 vCPUs (AMD EPYC, Intel Xeon).", "vibrations by B3LYP-D4 in C-PCM water, in PySCF, 2 runs (14 to 19 atoms): 214 to 506 s each on 16 vCPUs (AMD EPYC).", "a search of outer waters by a learned potential (OrbMol-v2, with a cheap continuum), 8 runs (44 to 55 atoms): 587 to 888 s each on 32 vCPUs (AMD EPYC, Intel Xeon).", "relaxation with outer waters by B3LYP-D4 in C-PCM water, in PySCF, 11 runs (44 to 50 atoms): 554 to 2,383 s each on 16 vCPUs (AMD EPYC, Intel Xeon).", "a search of outer waters by a learned potential (OrbMol-v2, with a cheap continuum), with a closed-shell stand-in for the centre, 5 runs (47 to 55 atoms): 618 to 1,742 s each on 32 vCPUs (AMD EPYC, Intel Xeon).", "def2-TZVPD single points in PySCF, in three functionals in SMD water, 7 runs (44 to 50 atoms): 518 to 1,819 s each on 16 vCPUs (AMD EPYC, Intel Xeon).", "vibrations with outer waters by B3LYP-D4 in C-PCM water, in PySCF, 13 runs (44 to 55 atoms): 1,382 to 3,784 s each on 32 vCPUs (AMD EPYC, Intel Xeon).", "a search by a learned potential (OrbMol-v2, with a cheap continuum), with single points and forces by B3LYP-D4 in C-PCM water in PySCF (22 atoms): 1,132 s on 16 vCPUs (AMD EPYC).", "relaxation of the likeliest forms by B3LYP-D4 in C-PCM water, in PySCF (19 atoms): 1,128 s on 16 vCPUs (AMD EPYC).", "relaxation with outer waters by B3LYP-D4 in C-PCM water, in PySCF, 2 runs (55 atoms): 1,404 to 2,391 s each on 32 vCPUs (Intel Xeon).", "def2-TZVPD single points in PySCF, in three functionals in SMD water (55 atoms): 1,381 s on 32 vCPUs (Intel Xeon)."]}